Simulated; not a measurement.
{"formula": "Y3Au4Al2", "space_group": "Amm2", "property": "relaxed structure and formation energy", "method": {"name": "r²SCAN", "program": "our DFT code", "known_error": "On alloys and other crystals with few anions or none in our tests, it missed measured formation enthalpies by 0.05 eV per atom and volumes by 1.5% on average. Its competing phases and elements may have used any of our builds. Put on one zero, their energies agreed within 0.13 meV per atom in nine of ten, but about one magnetic run in fifty ended in another state."}, "notes": ["The values with spin–orbit coupling rest on a further run, with no atom moved. All the others leave it out. In our tests on six compounds, our DFT code and VASP differed by 0.01 eV per atom on average in the coupling's effect on the formation energy.", "The hull is built from a list of measured and predicted phases of these elements, in the same method. Most of those were relaxed by a learned potential and then loosely by DFT, which in a few left the potential's cell as it was.", "In our tests the cohesive energies of 22 transition metals missed by 0.4 eV per atom on average, and a compound carries its elements' errors in proportion.", "The states at the Fermi level are averaged over about 0.1 eV.", "A label such as Y1 counts that element's sites, in the structure's order.", "The formation energy is relative to hcp Y (ferromagnetic in r²SCAN, unlike the real metal; the moments lower that metal by about 40 meV per Y atom), fcc Au and fcc Al."], "structure": {"cell": {"a": 3.933, "b": 12.636, "c": 7.598}, "sites": [["Y", "2a", 0, 0, 0], ["Y", "4d", 0, 0.1923, 0.3663], ["Au", "2a", 0, 0, 0.6083], ["Au", "2b", 0.5, 0, 0.315], ["Au", "4e", 0.5, 0.178, 0.0609], ["Al", "4e", 0.5, 0.1235, 0.7059]], "relaxed_in": "r²SCAN", "before_relaxation": {"source": "a calculated one, made by putting other elements into a structure from the Materials Project or the Crystallography Open Database and relaxing it with the learned potential PET-OMat", "space_group": "Amm2", "cell": {"a": 3.796, "b": 13.002, "c": 7.728}, "sites": [["Y", "2a", 0, 0, 0], ["Y", "4d", 0, 0.1891, 0.3742], ["Au", "2a", 0, 0, 0.6112], ["Au", "2b", 0.5, 0, 0.3111], ["Au", "4e", 0.5, 0.1784, 0.066], ["Al", "4e", 0.5, 0.1286, 0.7165]]}}, "values": {"formation_energy_eV_per_atom": -0.882, "energy_above_hull_meV_per_atom": 17, "cohesive_energy_eV_per_atom": 4.57, "band_gap_eV": 0.0, "states_at_fermi_level_per_eV_per_atom": 0.68, "unenhanced_sommerfeld_coefficient_mJ_per_K2_per_mol_of_atoms": 1.59, "density_g_per_cm3": 9.75, "volume_Å3_per_atom": 20.98, "magnetic_order": "none", "formation_energy_with_spin_orbit_eV_per_atom": -0.919, "band_gap_with_spin_orbit_eV": 0.0, "states_at_fermi_level_with_spin_orbit_per_eV_per_atom": 0.63, "dimensions_of_bonding": 3, "is_polar": true, "nearest_neighbours_Å": {"Au–Al": 2.62, "Au–Au": 2.96, "Y–Au": 2.96}, "neighbours": {"Y1": "7 Au (1 at 2.98, 4 at 3.02 and 2 at 3.10 Å), 4 Al at 3.36 Å and 2 Y at 3.69 Å", "Y2": "7 Au (2 at 2.96, 3 at 3.05 and 2 at 3.15 Å), 4 Al (2 at 3.28 and 2 at 3.36 Å) and 1 Y at 3.69 Å", "Au1": "4 Al at 2.62 Å, 2 Au at 2.97 Å and 3 Y (1 at 2.98 and 2 at 3.05 Å)", "Au2": "4 Au (2 at 2.96 and 2 at 2.97 Å), 6 Y (2 at 3.10 and 4 at 3.15 Å) and 2 Al at 3.36 Å", "Au3": "2 Al at 2.74 and 2.78 Å, 6 Y (2 at 2.96, 2 at 3.02 and 2 at 3.05 Å) and 1 Au at 2.96 Å", "Al": "5 Au (4 at 2.62 to 2.78 and 1 at 3.36 Å), 1 Al at 3.12 Å and 6 Y (2 at 3.28 and 4 at 3.36 Å)"}, "lowest_mixture_of_other_formulas": [{"formula": "Y3Au5Al", "space_group": "Cmcm", "share_of_atoms": 0.5, "formation_energy_eV_per_atom": -0.912, "structure_is_by_analogy": true}, {"formula": "YAuAl", "space_group": "Pnma", "share_of_atoms": 0.5, "formation_energy_eV_per_atom": -0.885, "structure_is_from": "the Materials Project"}], "energy_above_that_mixture_meV_per_atom": 17}, "notes_on_the_results": {"notes": ["DFT reaches this structure both by itself and after a learned potential has taken the relaxation's first steps. No distortion of lower symmetry was looked for, except any that an order of spins or orbitals brings, so the crystal may be unstable against one.", "Another structure of this formula, one from Alexandria in space group C2/m, lies 6 meV per atom below the crystal. That structure has a formation energy of −0.888 eV per atom and 21.2 Å³ per atom, and is listed with 9 atoms in its primitive cell. On its own mesh of k-points, that structure's gap is zero in r²SCAN.", "No lower state came from starting with parallel or opposed spins."]}, "run_times": {"relaxation_and_ground_state": ["The learned potential PET-MAD, first guess at the structure, which DFT may not use (9 atoms): 11 s on 4 vCPUs (AMD EPYC).", "Our DFT code, r²SCAN single point, 10 runs (9 atoms): from 13 s (192 k-points, light settings) to 33 s (180 k-points, spin-polarised, light settings) on 4 vCPUs (AMD EPYC), summing to 3.8 min.", "Our DFT code, r²SCAN single point, 5 runs (spin-polarised, light settings): from 20 s (18 atoms, 5×5×5 k-mesh) to 21 s (18 atoms, 96 k-points) on 16 vCPUs, summing to 1.7 min.", "Our DFT code, r²SCAN relaxation, 3 runs (9 atoms): from 12 s (225 k-points, 4 steps) to 26 s (448 k-points, 6 steps) on 16 vCPUs (AMD EPYC), summing to 51 s.", "Our DFT code, r²SCAN relaxation (9 atoms, 72 k-points, 5 steps): 20 s on 4 vCPUs (AMD EPYC).", "Our DFT code, r²SCAN single point with band energies (9 atoms, 240 k-points, bands at 211 k-points): 17 s on 16 vCPUs (AMD EPYC).", "Our DFT code, r²SCAN single point with density of states (9 atoms, 96 k-points, 768-point k-mesh for the density of states): 27 s on 4 vCPUs (AMD EPYC).", "Our DFT code, r²SCAN+SOC single point with density of states (9 atoms, 96 k-points, 768-point k-mesh for the density of states): 32 s on 16 vCPUs (AMD EPYC).", "Together these used 73 vCPU-minutes."]}}